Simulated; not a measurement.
{"formula": "La3Rh4Si4", "space_group": "I-43m", "property": "optical response and colour of a metal", "method": {"name": "r²SCAN", "program": "dft", "known_error": "In our tests on 21 metals, its reflectance near 633 nm missed the measured one by 4 percentage points in the median, but by 19 to 28 in copper, TiN and AuAl₂, and in an earlier test by 38 in VN."}, "notes": ["The spectrum is that of independent particles, without local fields or spin–orbit coupling. The free electrons' damping isn't calculated, but taken as 0.1 eV. The transitions between bands are smeared by 0.1 eV, and their lifetimes, which would smooth peaks and dips, are left out.", "A reflectance is a flat surface's at normal incidence, and the colour is that of its mirror reflection in daylight. They and ε are means over polarisations. The film is free-standing and has that mean ε, and the sunlight is AM1.5G. The sphere is far smaller than the wavelength, and a value for a range is a mean over photon energy. The dip is the lowest clear local minimum from 390 to 750 nm, and its place is only rough.", "r²SCAN misplaces the f levels of La, so the transitions from or to them are unreliable.", "The lowest plasmon is taken as the first energy at which ε₁ rises through zero with an ε₂ under 2, or under 5 if that zero is sharp. The strongest peak of energy loss can lie far higher. Over 8 eV ε₁ often grazes zero, so the plasmon can be many eV wide, and another zero could have counted. Its energy hasn't been tested against measurement."], "caution": "The crystal's structure or ground state is in some doubt; see the notes after the results.", "structure": {"cell": {"a": 7.556}, "sites": [["La", "6b", 0, 0.5, 0.5], ["Rh", "8c", 0.1378, 0.1378, 0.1378], ["Si", "8c", 0.3155, 0.3155, 0.3155]], "relaxed_in": "r²SCAN", "starting_structure": "a guess, made by putting other elements into a known structure and scaling its cell"}, "values": {"unscreened_plasma_energy_of_free_electrons_eV": 2.12, "lowest_plasmon_eV": 14.13, "interband_onset_eV": null, "reflectance_percent": {"450 nm": 48, "550 nm": 43, "633 nm": 52, "650 nm": 53}, "permittivity_at_633_nm": {"ε1": 0.91, "ε2": 19}, "dip_in_reflectance": {"wavelength_nm": 570, "reflectance_percent": 42}, "interband_ε2": {"0.5 eV": 34, "0.75 eV": 22, "1 eV": 28, "1.25 eV": 22, "1.5 eV": 21, "2 eV": 17, "3 eV": 13, "5 eV": 8.5}, "colour_CIELAB": {"L*": 73, "a*": 4, "b*": -3, "C*": 5}, "sunlight_absorbed_by_an_opaque_piece_percent": 50, "daylight_through_a_10_nm_film_percent": 29, "absorption_of_a_small_sphere_in_water_um2_per_um3": {"400 to 700 nm": 14, "700 to 1350 nm": 4.7}, "mean_interband_ε2_from_800_to_2500_nm": 24}, "ground_state": {"method": "r²SCAN", "program": "dft", "energy_above_hull_meV_per_atom": 97, "magnetic_order": "none"}, "notes_on_the_results": {"notes": ["The mean ε₁ first rises through zero at 0.55 eV, but with an ε₂ of 34 that is too damped to count as a plasmon. The lowest zero that is sharp, or has little loss, is the plasmon at 14.13 eV.", "The mean ε₂ of the transitions between bands is already over 1 at 0.3 eV, the lowest energy that is looked at, so no onset is given. A clear window, in which it stays under 1 just above the plasmon, is looked for only where the plasmon lies under 5 eV.", "Between 0.5 and 5 eV, a small sphere of it in water absorbs with its most prominent peak at 2.08 eV, where its cross-section for each volume is 13 μm² per μm³ and ε is 2.3 + 14i. By 5 eV that cross-section has risen further, to 56. The sphere's plasmon needs ε₁ near −3.5 and a small ε₂.", "The remaining notes are on the crystal's structure and ground state.", "Another structure of this formula, one built by analogy with a form of Ce₃Rh₄Si₄, in space group Immm, lies 85 meV per atom below the crystal."]}, "run_times": {"this_property": ["r²SCAN single point with independent-particle optics (11 atoms, 7×7×7 k-mesh, 180 bands, k·p interpolation between the k-points): 94 s on 4 vCPUs (Intel Xeon)."]}}